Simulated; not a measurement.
{"material": "amorphous Ag₁₀Se₉₀", "family": "selector and phase-change alloys", "design": {"base": "Se", "second": "Ag", "second_percent": 10, "third": null, "third_percent": 0, "fourth": null, "fourth_percent": 0}, "nominal_atomic_percent": {"Ag": 10.0, "Se": 90.0}, "method": "One cell of this glass, which learned potentials quenched from the melt and DFT then relaxed. One cell's values scatter about the glass's. The melts were cooled under a load, which was chosen to bring six trial glasses near their measured densities. So fast a quench leaves more disorder than a real glass has, and the composition may really crystallise or unmix. VASP then calculated the cells in r²SCAN+rVV10 at one k-point, without spin. A cell counts as relaxed if no force is over 0.15 eV/Å. A learned potential proposes how the ions follow a strain or a field, and directions in which it slides are pinned. That can leave one cell's modulus a fifth too high. The moduli are Voigt's averages, an upper bound. Neighbours are counted within 0.4 Å of the sum of their covalent radii but not across four-membered rings, and their means are over the atoms. The mean bond length averages each kind of bond's median. The formation energy is from the elements' crystals and molecules, whose runs had their own cutoff and k-meshes, with no correction. The electrons' responses are plain r²SCAN's. The spectrum is of independent electrons on a finer mesh, with the empty bands raised by HSE06's shift. Tauc's line is fitted where α is 100,000 to 400,000 per cm. The index is at 1550 nm, from that spectrum alone. The index leaves out the defects' absorption, below the Tauc gap or under 0.25 eV in r²SCAN. A nearly gapless cell's index can be a fifth from the others'.", "check_against_measurements": {"summary": "Against measurements on chalcogenide films and glasses, this method's mean error, and its root-mean-square error in a change, were: density 3% low and 4% (32 cases, and 1 with no value); Young's modulus 14% low and 20% (32 cases); index 7% high and 11% (18 cases); dielectric constant κ 4% high and 24% (8 cases, and 2 with no value); Tauc gap 22% low and 29% (27 cases). Over amorphous materials of all sorts, they were 1% high and 2% for 50 bond lengths, and 1% high and 13% for 53 coordination numbers. Between like materials the Tauc gap did no better than predicting no change. There were too few cases to judge dielectric constant κ. No formation energy or thermal conductivity was compared.", "properties": {"density": {"bar": "met", "least_change_taken_as_resolved": "10%"}, "Young's modulus": {"bar": "missed, with an error in a change of 20%, against a bar of 13% and 44% for predicting no change", "least_change_taken_as_resolved": "22%"}, "refractive index": {"bar": "missed, with an error in a change of 11%, against a bar of 3.5% and 22% for predicting no change", "least_change_taken_as_resolved": "13%"}, "mean bond length": {"bar": "missed, with an error in a change of 2.7% among films, against a bar of 2% and 22% for predicting no change", "least_change_taken_as_resolved": "4%"}, "mean coordination number": {"bar": "missed, with an error in a change of 13% (15% among films), against a bar of 10% and 69% for predicting no change", "least_change_taken_as_resolved": "17%"}}, "failed": {"Tauc gap, between like materials": "an error in a change of 29%, against a bar of 9% and 24% for predicting no change"}}, "atoms_in_the_cell": {"Ag": 10, "Se": 90}, "density_g_per_cm3": 4.794, "youngs_modulus_gpa": 16.182, "mean_coordination": 2.5, "mean_bond_length_angstrom": 2.476, "formation_energy_ev_per_atom": 0.083, "bulk_modulus_gpa": 13.025, "shear_modulus_gpa": 6.258, "failures": [], "structure_from_the_learned_potential": {"cubic_cell_side_angstrom": 13.906, "positions_angstrom": {"Ag": [[10.633, 5.976, 4.112], [0.686, 10.04, 11.022], [9.677, 11.539, 0.939], [3.71, 5.84, 6.693], [6.975, 12.05, 12.256], [10.929, 8.359, 8.241], [1.495, 9.416, 6.866], [7.53, 8.894, 11.066], [11.955, 10.626, 9.824], [8.532, 7.312, 5.389]], "Se": [[9.922, 6.128, 7.26], [9.064, 9.993, 7.198], [6.06, 8.347, 8.924], [3.804, 0.339, 4.829], [13.769, 6.811, 9.463], [1.299, 3.467, 1.174], [9.603, 3.06, 10.784], [10.257, 0.233, 1.744], [1.568, 2.424, 6.976], [6.664, 6.958, 0.408], [3.456, 11.856, 2.57], [3.147, 11.267, 0.358], [4.972, 10.451, 11.601], [11.78, 3.935, 10.565], [5.317, 3.896, 9.316], [7.094, 1.537, 7.103], [8.827, 10.967, 3.501], [2.224, 2.175, 9.248], [6.358, 5.495, 6.363], [9.06, 2.607, 6.645], [10.63, 6.649, 0.486], [0.672, 9.219, 1.282], [0.925, 4.413, 4.257], [12.416, 5.181, 0.555], [0.175, 5.308, 6.343], [1.324, 1.35, 2.195], [6.733, 13.285, 2.59], [0.29, 13.767, 0.698], [12.134, 8.103, 10.538], [9.409, 10.715, 10.677], [0.207, 8.149, 13.093], [13.467, 7.775, 2.752], [12.617, 11.775, 7.612], [6.905, 9.037, 6.814], [10.894, 10.504, 4.668], [7.049, 10.735, 0.547], [12.197, 2.873, 7.48], [3.18, 5.011, 4.167], [3.77, 8.463, 6.247], [5.355, 6.676, 12.366], [8.062, 8.756, 13.684], [12.018, 13.213, 11.186], [10.607, 1.341, 8.069], [11.271, 10.088, 13.4], [7.459, 13.334, 6.019], [3.548, 8.091, 12.596], [9.398, 13.193, 12.364], [7.133, 4.015, 4.729], [8.621, 11.815, 8.732], [12.819, 9.547, 6.596], [1.767, 6.417, 13.06], [0.062, 12.401, 4.216], [1.686, 12.221, 9.919], [4.471, 8.374, 3.995], [11.14, 8.049, 2.436], [8.47, 0.832, 3.162], [12.475, 6.891, 5.75], [1.745, 4.221, 10.212], [7.99, 5.823, 8.648], [5.513, 3.188, 11.489], [1.804, 10.778, 3.913], [4.962, 2.303, 2.454], [12.634, 1.943, 5.091], [4.406, 10.149, 9.366], [4.935, 0.111, 9.761], [7.146, 13.874, 10.531], [3.134, 3.572, 13.614], [12.327, 11.348, 2.931], [11.537, 0.015, 5.119], [8.604, 4.723, 12.162], [5.064, 4.1, 1.019], [12.961, 11.523, 12.758], [0.02, 0.652, 10.721], [1.73, 8.24, 9.29], [5.916, 12.254, 7.391], [2.079, 13.141, 13.232], [3.608, 5.592, 9.339], [5.518, 0.532, 0.969], [10.987, 3.412, 3.729], [2.867, 7.082, 2.95], [13.214, 2.682, 11.912], [8.211, 5.336, 3.141], [9.66, 1.274, 13.588], [9.071, 6.544, 10.756], [1.055, 12.164, 7.683], [4.092, 1.266, 11.637], [3.938, 12.21, 6.036], [7.882, 8.829, 3.423], [3.791, 2.222, 6.204], [11.547, 3.184, 1.456]]}}, "structure_relaxed_by_dft": {"cubic_cell_side_angstrom": 14.154, "positions_angstrom": {"Ag": [[10.962, 6.021, 4.358], [0.774, 10.244, 11.538], [9.938, 11.693, 1.132], [3.732, 5.889, 6.622], [7.191, 12.384, 12.444], [11.423, 8.188, 8.126], [1.464, 9.399, 6.965], [7.757, 9.347, 11.248], [12.303, 10.309, 10.068], [8.771, 7.44, 5.53]], "Se": [[9.967, 6.131, 7.389], [9.364, 9.962, 7.42], [6.158, 8.707, 9.033], [4.15, 0.209, 4.936], [0.233, 6.955, 9.8], [1.282, 3.536, 1.176], [9.74, 3.383, 11.085], [10.347, 0.18, 1.769], [1.626, 2.198, 6.845], [6.546, 7.355, 0.522], [3.424, 12.076, 2.497], [2.909, 11.526, 0.28], [5.369, 10.647, 11.821], [11.982, 4.124, 11.063], [5.351, 3.883, 9.308], [7.219, 1.452, 6.948], [9.003, 11.116, 3.669], [2.23, 1.929, 9.129], [6.424, 5.584, 6.269], [9.105, 2.719, 6.801], [10.874, 6.817, 0.669], [0.62, 9.47, 1.357], [0.919, 4.49, 4.324], [12.582, 5.272, 0.848], [0.286, 5.27, 6.463], [1.316, 1.422, 2.217], [6.802, 13.567, 2.532], [0.222, 14.118, 0.733], [12.348, 7.793, 10.574], [9.822, 10.955, 10.847], [0.078, 8.405, 13.415], [13.73, 7.99, 2.863], [13.067, 11.878, 8.121], [7.137, 9.174, 6.931], [11.129, 10.712, 4.792], [7.328, 11.07, 0.519], [12.388, 2.994, 7.629], [3.199, 5.04, 4.134], [3.759, 8.536, 6.359], [5.327, 6.811, 12.733], [8.138, 8.952, 13.971], [12.263, 13.436, 11.251], [10.758, 1.545, 8.158], [11.406, 10.372, 13.6], [7.69, 13.422, 5.982], [3.426, 8.16, 12.688], [9.532, 13.49, 12.534], [7.169, 4.268, 4.518], [9.098, 11.896, 8.775], [13.121, 9.855, 6.797], [1.632, 6.654, 13.304], [0.127, 12.606, 4.309], [1.744, 12.446, 10.481], [4.389, 8.551, 4.094], [11.379, 8.22, 2.641], [8.58, 0.799, 3.201], [12.838, 6.915, 5.946], [1.734, 3.989, 10.006], [8.043, 6.003, 8.837], [5.527, 3.304, 11.533], [1.854, 11.014, 3.925], [4.971, 2.306, 2.212], [12.735, 1.852, 5.112], [4.638, 10.538, 9.605], [5.154, 0.109, 9.894], [7.346, 0.048, 10.712], [2.961, 3.585, 13.702], [12.528, 11.673, 3.061], [11.552, 0.031, 5.481], [8.704, 5.011, 12.39], [4.957, 4.101, 0.781], [13.109, 11.794, 12.95], [13.921, 0.91, 11.197], [1.7, 8.692, 9.533], [6.236, 12.439, 7.509], [2.073, 13.55, 13.547], [3.563, 5.436, 9.24], [5.757, 0.545, 0.781], [11.1, 3.392, 3.91], [2.961, 7.137, 2.934], [13.18, 2.75, 12.517], [8.55, 5.607, 3.24], [9.701, 1.223, 13.863], [8.907, 6.876, 10.879], [1.279, 12.213, 8.22], [4.179, 1.311, 11.678], [4.162, 12.462, 6.266], [8.261, 8.902, 3.477], [3.827, 2.265, 6.064], [11.642, 3.25, 1.608]]}}, "run_times": ["melt and quench on the learned potential PET-MAD-S 1.6 (with VASP's single points, to correct its pressure), 6 runs (100 atoms): 10,855 to 11,114 s each on 4 vCPUs (AMD EPYC).", "r²SCAN+rVV10 relaxation in VASP, 6 runs (100 atoms): 576 to 2,999 s each on 16 vCPUs (AMD EPYC, Intel Xeon).", "r²SCAN response to a field in VASP, 2 runs (100 atoms): 4,878 to 5,591 s each on 16 vCPUs (AMD EPYC).", "r²SCAN+rVV10 force constants in VASP, 2 runs (100 atoms): 711 to 842 s each on 16 vCPUs (AMD EPYC).", "r²SCAN+rVV10 elastic constants in VASP, 6 runs (100 atoms): 849 to 2,497 s each on 16 vCPUs (AMD EPYC, Intel Xeon).", "HSE06 levels in VASP, 4 runs (100 atoms): 182 to 420 s each on 16 vCPUs (AMD EPYC, Intel Xeon).", "r²SCAN optical spectrum in VASP, 4 runs (100 atoms): 554 to 1,433 s each on 16 vCPUs (AMD EPYC, Intel Xeon).", "r²SCAN response to a field in VASP, with no result, 2 runs: 93 to 112 s each on 16 vCPUs (AMD EPYC)."]}